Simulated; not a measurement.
{"formula": "Ge(TeO3)2", "space_group": "P2_1/c", "property": "point defect", "of": {"defect": "C on O's site", "site": ["O", "4e", 0.2882, 0.1477, 0.9887]}, "method": {"name": "HSE06 supercell at one k-point, with the atoms held where r²SCAN left them after a search in PBEsol, and corrected for its size", "program": "VASP 6.6.1, with our DFT code for the band gap and the permittivities, and pydefect 0.10.1 for the correction", "known_error": "Only two deep acceptors' levels were checked, which were 0.06 and 0.13 eV deeper than measured."}, "notes": ["The remaining notes are on the crystal's structure and ground state.", "The gap in r²SCAN is typically 20 to 30% too narrow, by our tests."], "caution": "Some of these results are doubtful; see the notes after them.", "values": {"host_band_gap_eV": 5.38, "stable_charges": null, "transition_levels": [{"charges": "+4/+2", "above_valence_band_eV": 1.87, "below_conduction_band_eV": 3.51}, {"charges": "+2/+1", "above_valence_band_eV": 2.9, "below_conduction_band_eV": 2.48}, {"charges": "+1/-1", "above_valence_band_eV": null, "below_conduction_band_eV": null}, {"charges": "-1/-2", "above_valence_band_eV": 3.21, "below_conduction_band_eV": 2.17}]}, "structure": {"cell": {"a": 5.249, "b": 7.129, "c": 8.955, "beta": 124.51}, "sites": [["Ge", "2a", 0, 0, 0], ["Te", "4e", 0.3, 0.1565, 0.7804], ["O", "4e", 0.1867, 0.0877, 0.2383], ["O", "4e", 0.2742, 0.7076, 0.588], ["O", "4e", 0.2882, 0.1477, 0.9887]], "relaxed_in": "r²SCAN", "starting_structure": "a measured one from the Crystallography Open Database"}, "ground_state": {"method": "r²SCAN", "program": "our DFT code", "energy_above_hull_meV_per_atom": 0, "magnetic_order": "none"}, "notes_on_the_results": {"notes": ["Charges from +4 to −2 were calculated, in a supercell of 72 atoms whose images lie 10.5 Å apart. There, at one mean-value k-point, away from Γ, VASP relaxed 25 defect structures with PBEsol, and then, with r²SCAN, the best at each charge that the defect held. A relaxation stops, often at its first step in the second functional, once it is predicted to gain under 4 meV more in the first or 8 meV in the second, and that gain is counted. One that runs out of steps may have up to 50 meV left. The size correction (after Kumagai and Oba) uses a static permittivity of 7.6 to 9.2 by axis. Of three sites it is on the one that is lowest at a charge of −2, by 0.83 and 1.16 eV in PBEsol. Its other charges were started only there, and on another site its levels may differ.", "VASP then ran HSE06 on seven of the defect's structures and on the perfect cell, with the atoms held. Those are the states that were stable in r²SCAN or might become so, and the hybrid hasn't tested any other charge. The valence-band top is the perfect cell's highest level, moved by r²SCAN's step from its k-point to the true top, and the gap of 5.4 eV is HSE06's by our DFT code. These values leave out spin–orbit coupling, which narrows the ground state's gap by 0.09 eV.", "The study in r²SCAN has these doubts. The closed shell at a charge of 0 came out unstable beside a stable open one, from whose structure it wasn't started. So a lower form or spin of it may have been missed, and its energy and levels aren't settled. That charge may be the lowest in mid-gap, so the energy there isn't settled. The hybrid ran only on its structures, so a level beside a charge of 0 isn't settled here either.", "As the Fermi level rises through the gap, the defect's charge seems to go from +4 to +2, then +1, then −1, then −2. (+4/+2) lies 1.87 eV above the valence-band top and 3.51 eV below the conduction-band bottom. It takes more than one electron at once (negative U), and there the charge +3 lies 0.12 eV higher. (+2/+1) lies 2.90 eV above the valence-band top and 2.48 eV below the conduction-band bottom. (+1/−1) isn't settled, and came out 3.00 eV above the valence-band top and 2.37 eV below the conduction-band bottom. It takes more than one electron at once (negative U), and there the charge 0 lies 0.17 eV higher. (−1/−2) lies 3.21 eV above the valence-band top and 2.17 eV below the conduction-band bottom.", "Counting from the valence-band top, the study from r²SCAN's energies, in the same gap, has (+4/+2) at 1.71 eV; (+2/+1) at 2.78 eV; (+1/−1) at 2.86 eV; (−1/−2) at 3.25 eV. Not all of that study's levels are settled.", "At a charge of −2, it has 1 Ge at 1.96 Å and 3 Te at 2.05 to 2.43 Å, where O had 1 Ge at 1.89 Å and 1 Te at 1.90 Å, and lies 0.5 Å off the site. At a charge of −1, with one unpaired electron and 62% of the atoms' spin on one C, it has 1 Ge at 1.97 Å and 2 Te at 2.08 to 2.42 Å, where O had 1 Ge at 1.89 Å and 1 Te at 1.90 Å, and lies 0.3 Å off the site. At a charge of +1, with one unpaired electron and 62% of the atoms' spin on one C, it has 1 O at 1.40 Å and 1 Ge at 2.01 Å, where O had 1 Ge at 1.89 Å and 1 Te at 1.90 Å (of which 1 Te is now 2.11 Å away), and lies 0.7 Å off the site, and one O atom has moved 1.2 Å towards the defect's site. At a charge of +2, it has 1 O at 1.24 Å and 1 Ge at 2.08 Å, where O had 1 Ge at 1.89 Å and 1 Te at 1.90 Å (of which 1 Te is now 2.22 Å away), and lies 0.9 Å off the site, and one O atom has moved 1.2 Å towards the defect's site. At a charge of +4, it has 2 O at 1.27 Å, where O had 1 Ge at 1.89 Å and 1 Te at 1.90 Å (of which 1 Ge is now 2.80 Å away and 1 Te is now 2.21 Å away), and lies 1.5 Å off the site, and 3 O atoms have moved 0.9 to 1.1 Å off their sites.", "At a charge of +1, HSE06 leaves a force of 1.1 eV/Å, net of any in the perfect cell, on an atom, so that state might gain up to some tenths of an eV by relaxing.", "No charge more positive than +4 was calculated, though it may reach one, so a level may be missing. Only the nearest neighbours are listed, so longer bonds may be left out.", "HSE06 often makes so wide a gap too narrow, by a few tenths of an eV or, in the widest, by over 2 eV, so levels may lie further from one edge or both than is given, and one just inside the true gap may be missed."]}, "run_times": {"this_property": ["Our DFT code, r²SCAN single point (18 atoms, 36 k-points): 9 s on 4 vCPUs (AMD EPYC).", "Our DFT code, HSE06 single point with band energies (18 atoms, 24 k-points, bands at 4 k-points): 73 s on 16 vCPUs (AMD EPYC).", "Our DFT code, r²SCAN single point with band energies (18 atoms, 64 k-points, bands at 4 k-points): 19 s on 4 vCPUs (AMD EPYC).", "Our DFT code, r²SCAN DFPT Γ-point phonons, permittivity and Born charges with their ground state (18 atoms, 36 k-points, further k-points of its own for the field's response): 38 s on 16 vCPUs (AMD EPYC).", "pydefect, finite-size charge corrections, 33 runs: 2 to 3 s each on 4 vCPUs, summing to 80 s.", "Its runs, timed or not, include those on the perfect crystal, and the semilocal search for the defect's structures."]}}